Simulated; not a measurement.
{"property": "XPS core-level shifts at a defect", "host": "cuprite Cu₂O", "formula": "Cu2O", "space_group": "Pn-3m", "defect": "Zn on a site of Cu", "symbol": "Zn_Cu(+1)", "charge": 1, "series": ["Core-level shifts of the host's atoms around a guest on a site of Cu in cuprite Cu₂O"], "method": "Every value is calculated by DFT, and not measured, in the plane-wave PAW program VASP 6.6.1. The cell has 120 sites, on a lattice from r²SCAN in our DFT code, with one mean-value k-point, a cutoff of 410 eV, a finer grid for the density than usual and the PAW files Cu, O and Zn. The start is the lowest state of this charge in an earlier search of many sites, shapes and spins, in r²SCAN and HSE06. Its relaxation is in the meta-GGA r²SCAN, as a closed shell. That state's bonds, charges and core levels are used to choose at most three atoms, within 5.5 Å of the defect. On that structure, r²SCAN, the screened hybrid HSE06 and the GGA PBEsol give each one's binding energy as the difference of two total energies (ΔSCF), without and with a whole core hole. Its electron leaves the cell, the valence electrons relax, and the atoms and the other core electrons are held. The hole has no spin, and there is no spin–orbit coupling. Such an energy holds a constant of the PAW file, so only its shift is given, from a reference in the same supercell. Our own code aligns each cell with the perfect one by its far atoms' core levels, and takes out the potential of a charged defect's images, as Kumagai and Oba's point charges (Phys. Rev. B 89, 195205) in the crystal's calculated static permittivity. Bader charges are from critic2, with the smooth valence density summed in the whole density's basins, so they can differ from all-electron ones. The warm-ups start from neutral atoms' density, which in a charged cell draws a harmless warning from VASP's mixer (BRMIX).", "definitions": "A positive shift is to a higher binding energy. It's that between two peaks of one sample, with one Fermi level, in the limit of few defects. A defect that moves the Fermi level also moves all the peaks together, which isn't counted. A charged defect's own potential is counted, with no screening by free carriers or by a nearby defect of the other sign. The initial-state part is from the Kohn–Sham core level in the ground state, and the screening part is the rest, which is negative where the electrons screen the hole better than at the reference. The final state is the one that an SCF with a closed shell reached, and there are no satellites, widths or intensities. Few atoms lie beside a dilute defect, so a shift doesn't show that its peak could be seen. A small v is a vacancy.", "lab_check": "This method missed its lab check, whose mark was a mean miss of 25%. On 36 shifts of a host's atom with one or two known bonds changed, r²SCAN's mean miss was 0.63 eV, or 56% of the measured shifts' mean size (59% in HSE06 and 52% in PBEsol). Of the 34 that were measured at 0.3 eV or more, it gave 33 the right sign and 1 almost no shift, but it gave the smaller shift of Si–H in silicon the wrong sign. All are lines of O, C, Si, Ge or As, so no metal's line was checked, and none was measured at a lone defect in a bulk crystal. They are of the same bond at a surface, at an interface or in a film, where its strain, screening and charge differ. Our shift was too large in 13 of the 14 where our defect was charged (mostly O–H), and too small in 15 of the 22 where it was neutral. On 6 shifts between two forms of a guest, mostly in heavily doped or implanted samples, r²SCAN's mean miss was 2.55 eV (89%), with every sign right. Most of that miss is from two shifts in SiO₂ between forms of opposite charge, which it made about 2.5 times too large.", "known_error": "In our tests in r²SCAN, a cell about twice as large moved 35 shifts at 16 charged defects by a mean 0.02 eV (1.5% of their mean size) and at most 0.08, and 12 shifts at 6 neutral ones by a mean 0.04 eV (6%) and at most 0.15, at a deep defect in silicon. A cutoff of 600 eV with harder PAW files for the light elements moved 20 shifts by a mean 0.01 eV (0.7%). Like atoms' core levels in the perfect cells differ by up to 0.04 eV, and mostly by under 0.01, so a shift of under 0.1 eV means little. Searching 61 defects again, with three times the random moves, found a lower state at 7 of their 183 stable charges (4%).", "notes": ["Zn's own line isn't given, as this defect is the reference for Zn's other forms in this crystal."], "lines": [{"line": "O 1s", "atom": "O2", "which": "the O whose bonds the defect changes most, or one of several such, which is on or near a site of its own, 1.9 Å from the nearest part of the defect", "neighbours_in_r²SCAN": "1 Zn at 1.85 Å and 3 Cu at 1.85 Å", "Bader_charge_in_r²SCAN_e": -1.12, "against": "the line of O in the perfect crystal", "shift_eV": {"r²SCAN": 0.8, "HSE06": 0.98, "PBEsol": 0.74}, "agreement_between_methods": "The three methods agree on the sign. They span 0.24 eV, or 29% of their mean size.", "parts_in_r²SCAN_eV": {"initial_state": 0.87, "screening": -0.07}, "alignment_and_images_included_in_r²SCAN_eV": 0.42, "reference_sites_in_r²SCAN": [{"neighbours": "4 Cu at 1.84 Å", "Bader_charge_e": -1.1}]}, {"line": "Cu 2p", "atom": "Cu4", "which": "of the Cu at and around the defect, the one with the largest initial-state shift, which is on or near a site of its own, 2.9 Å from the nearest part of the defect", "neighbours_in_r²SCAN": "2 O at 1.83 Å", "Bader_charge_in_r²SCAN_e": 0.55, "against": "the line of Cu in the perfect crystal", "shift_eV": {"r²SCAN": 0.74, "HSE06": 0.82, "PBEsol": 0.71}, "agreement_between_methods": "The three methods agree on the sign. They span 0.11 eV, or 15% of their mean size.", "parts_in_r²SCAN_eV": {"initial_state": 0.86, "screening": -0.12}, "alignment_and_images_included_in_r²SCAN_eV": 0.41, "reference_sites_in_r²SCAN": [{"neighbours": "2 O at 1.84 Å", "Bader_charge_e": 0.55}]}], "structure_in_r²SCAN": {"shape": "One Zn lies on a 2-fold site of Cu, with 2 O at 1.85 Å.", "largest_force_eV_per_Å": 0.02, "triplet_above_the_closed_shell_at_this_structure_and_k_point_eV": 0.86, "nearest_and_most_shifted_atoms": {"columns": "atom, x, y and z (Å from the defect's middle), Bader charge (e), and initial-state shift (eV; Cu 2p and O 1s) from its own site in the perfect crystal, or for one of the defect's own atoms from its reference", "rows": ["Zn1 0.000 0.000 0.000 +1.02 –", "O2 1.044 1.071 1.092 -1.12 +0.87", "O3 -1.095 -1.065 -1.047 -1.12 +0.86", "Cu4 2.077 -0.004 -2.082 +0.55 +0.86", "Cu5 -0.028 2.103 -2.083 +0.55 +0.83", "Cu6 2.082 -2.106 0.021 +0.55 +0.84", "Cu7 -0.022 -2.102 2.126 +0.55 +0.80", "Cu8 -2.134 2.115 0.020 +0.55 +0.80", "Cu9 -2.131 0.009 2.127 +0.55 +0.80", "Cu10 -0.048 -2.148 -2.130 +0.56 +0.53", "Cu11 2.128 2.155 0.048 +0.56 +0.55", "Cu12 2.125 0.021 2.172 +0.56 +0.54", "Cu13 -2.177 -0.016 -2.128 +0.56 +0.54", "Cu14 -0.010 2.148 2.171 +0.56 +0.52", "Cu15 -2.176 -2.146 0.001 +0.56 +0.53", "O16 1.012 1.036 -3.150 -1.10 +0.59"]}, "primitive_cell_Å": ["4.2470 0.0000 0.0000", "0.0000 4.2470 0.0000", "0.0000 0.0000 4.2470"], "supercell_matrix": [[-2, 1, 2], [2, -2, 1], [2, 1, 2]], "nearest_image_Å": 12.7}, "run_times": ["r²SCAN relaxation in VASP, with core levels and a triplet's single point (120 atoms): 1,262 s on 16 vCPUs (AMD EPYC).", "r²SCAN relaxation of the perfect cell in VASP, with core levels (120 atoms): 454 s on 16 vCPUs (AMD EPYC).", "r²SCAN single point in VASP, and its Bader charges in critic2, 2 runs (120 atoms): 435 to 458 s each on 16 vCPUs (AMD EPYC, Intel Xeon).", "r²SCAN single points without a core hole and with each, in VASP, from a semilocal warm-up, 3 runs (120 atoms): 741 to 1,269 s each on 16 vCPUs (AMD EPYC).", "HSE06 single point without a core hole, in VASP, from a semilocal warm-up, 2 runs (120 atoms): 1,558 to 2,066 s each on 16 vCPUs (AMD EPYC, Intel Xeon).", "HSE06 single point with a core hole, in VASP, from a semilocal warm-up, 4 runs (120 atoms): 1,105 to 2,310 s each on 16 vCPUs (AMD EPYC, Intel Xeon).", "PBEsol single points without a core hole and with each, in VASP, from a semilocal warm-up, 3 runs (120 atoms): 308 to 602 s each on 16 vCPUs (AMD EPYC).", "PBEsol single point without a core hole, in VASP, from a semilocal warm-up (120 atoms): 175 s on 16 vCPUs (AMD EPYC)."]}